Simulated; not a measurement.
{"material": "amorphous Zr₆₂Ir₁₄Ni₁₄Hf₁₀", "family": "amorphous metals", "design": {"base": "Zr", "second": "Ir", "second_percent": 14, "third": "Ni", "third_percent": 14, "fourth": "Hf", "fourth_percent": 10}, "nominal_atomic_percent": {"Hf": 10.0, "Ir": 14.0, "Ni": 14.0, "Zr": 62.0}, "method": "One cell of this glass, which learned potentials quenched from the melt and DFT then relaxed. One cell's values scatter about the glass's. So fast a quench leaves more disorder than a real glass has, and the composition may really crystallise or unmix. VASP then calculated the cells in r²SCAN at one k-point, without spin. A cell counts as relaxed if no force is over 0.15 eV/Å. For the moduli, our DFT code relaxed the atoms of this cell further, to a tolerance of 0.01 eV/Å, in r²SCAN at one k-point, at VASP's volume and with spin treated as in VASP. Atoms moved by up to 0.49 Å, so the moduli are of a slightly different structure from the other values'. Our DFT code then relaxed the atoms again under each of six strains, at ±1%. A cell gives no moduli if an atom then moves by over 0.15 Å. One k-point is coarse for a metal, so a finer mesh could move the moduli either way. The moduli are Voigt's averages, an upper bound. Neighbours are counted within the mean of their solid-angle shells, and their means are over the atoms. The mean bond length averages each kind of bond's median. The formation energy is from the elements' crystals and molecules, whose runs had their own cutoff and k-meshes, with no correction.", "check_against_measurements": {"summary": "Against measurements on amorphous metals, this method's mean error, and its root-mean-square error in a change, were: density 3% high and 9% (31 cases); Young's modulus 9% low and 17% (58 cases, and 2 with no value). Over amorphous materials of all sorts, they were 1% high and 2% for 50 bond lengths, and 1% high and 13% for 53 coordination numbers. No formation energy or thermal conductivity was compared. Magnetisations were compared almost only for alloys rich in Fe, Co and Ni. The spins start parallel, so a dilute alloy can keep a moment here and really be no ferromagnet, as Co₄₅Y₅₅ did, with 0.12 T. Moduli for which DFT relaxed the atoms under strain, as here, weren't compared with measurements. In those that were, a learned potential proposed how the atoms shift, which relaxes them less fully, and so gives stiffer values. So this record's method is probably further below measured moduli, on average, than that comparison shows.", "properties": {"density": {"bar": "missed, with an error in a change of 9%, against a bar of 5.5% and 80% for predicting no change", "least_change_taken_as_resolved": "10%"}, "Young's modulus": {"bar": "unchecked", "least_change_taken_as_resolved": "22%"}}}, "atoms_in_the_cell": {"Hf": 10, "Ir": 14, "Ni": 14, "Zr": 62}, "density_g_per_cm3": 9.106, "youngs_modulus_gpa": 75.405, "mean_coordination": 12.32, "mean_bond_length_angstrom": 3.051, "formation_energy_ev_per_atom": -0.34, "bulk_modulus_gpa": 118.994, "shear_modulus_gpa": 27.039, "failures": [], "structure_from_the_learned_potential": {"cubic_cell_side_angstrom": 12.592, "positions_angstrom": {"Hf": [[5.972, 0.753, 2.191], [4.137, 11.304, 3.598], [4.774, 5.547, 4.38], [8.993, 5.651, 6.105], [4.263, 7.104, 10.394], [8.194, 8.278, 7.375], [11.303, 0.476, 2.668], [6.922, 5.88, 8.949], [2.053, 8.627, 11.802], [9.392, 5.954, 11.052]], "Ir": [[2.703, 4.218, 3.319], [10.04, 12.345, 8.622], [8.978, 2.988, 5.947], [7.169, 11.167, 3.78], [10.371, 8.58, 5.935], [6.434, 6.57, 6.301], [4.717, 10.108, 10.806], [6.339, 2.145, 12.422], [11.065, 10.881, 0.854], [6.616, 2.808, 3.926], [4.531, 8.231, 4.529], [9.029, 8.355, 9.989], [11.721, 2.897, 1.544], [5.808, 8.486, 8.643]], "Ni": [[0.722, 2.014, 6.911], [7.786, 5.524, 0.588], [0.858, 10.582, 12.516], [4.866, 1.866, 7.287], [11.844, 6.364, 5.584], [0.632, 9.727, 9.674], [1.004, 5.76, 7.369], [0.164, 8.459, 4.111], [4.415, 8.357, 0.221], [8.164, 3.76, 11.171], [10.615, 0.917, 12.589], [2.862, 5.099, 11.294], [11.708, 4.803, 9.532], [3.742, 11.956, 6.481]], "Zr": [[2.938, 1.177, 1.939], [10.372, 5.376, 1.243], [8.021, 1.029, 7.561], [2.501, 3.937, 6.396], [10.691, 9.848, 8.371], [1.576, 3.612, 0.702], [8.746, 10.951, 6.025], [6.385, 10.05, 1.525], [6.387, 3.772, 6.492], [7.411, 8.315, 4.252], [11.492, 8.537, 11.202], [2.383, 11.779, 10.591], [11.683, 11.693, 10.851], [8.613, 0.936, 4.017], [3.553, 11.039, 0.6], [3.81, 7.049, 7.143], [10.43, 3.75, 3.86], [10.31, 7.105, 3.666], [8.568, 12.339, 1.188], [1.823, 6.657, 4.891], [11.03, 3.274, 11.512], [7.55, 10.743, 9.078], [6.311, 2.565, 9.559], [0.729, 11.597, 7.791], [2.849, 8.628, 2.486], [5.63, 9.877, 6.314], [6.082, 12.187, 11.664], [8.801, 1.059, 10.728], [9.002, 10.508, 11.693], [11.969, 10.687, 5.221], [1.405, 6.86, 9.519], [2.447, 9.803, 5.463], [3.78, 2.15, 11.495], [1.091, 11.16, 2.556], [6.782, 8.205, 11.456], [0.688, 2.62, 3.883], [6.029, 0.296, 5.507], [1.654, 0.279, 5.219], [5.892, 6.999, 1.787], [9.891, 10.231, 3.121], [8.918, 8.108, 1.085], [0.718, 0.888, 12.555], [5.194, 3.74, 1.851], [2.674, 1.385, 8.395], [3.122, 6.078, 1.055], [7.777, 5.193, 3.342], [5.037, 12.18, 8.687], [0.527, 8.423, 7.104], [11.02, 1.006, 6.099], [3.139, 9.577, 8.634], [8.58, 2.799, 1.156], [1.34, 3.704, 9.809], [4.163, 4.382, 8.9], [0.328, 5.575, 2.772], [12.238, 8.435, 1.555], [11.814, 4.076, 6.764], [0.176, 5.931, 12.114], [5.789, 4.91, 11.703], [11.949, 1.595, 9.148], [9.315, 3.645, 8.727], [10.829, 6.697, 8.282], [4.076, 2.188, 4.545]]}}, "structure_relaxed_by_dft": {"cubic_cell_side_angstrom": 12.594, "positions_angstrom": {"Hf": [[5.989, 0.692, 2.226], [4.107, 11.28, 3.564], [4.758, 5.517, 4.396], [9.071, 5.757, 6.133], [4.152, 6.935, 10.399], [8.196, 8.345, 7.444], [11.169, 0.285, 2.722], [6.786, 5.9, 8.921], [2.19, 8.794, 11.701], [9.201, 5.934, 11.046]], "Ir": [[2.697, 4.104, 3.277], [10.127, 12.435, 8.54], [9.044, 3.082, 5.943], [7.064, 11.029, 3.813], [10.416, 8.521, 5.905], [6.472, 6.582, 6.297], [4.664, 10.061, 10.843], [6.233, 2.127, 12.394], [11.057, 10.763, 0.826], [6.639, 2.731, 4.002], [4.598, 8.232, 4.349], [9.082, 8.392, 10.054], [11.387, 2.718, 1.625], [5.771, 8.51, 8.668]], "Ni": [[0.65, 2.052, 6.846], [7.938, 5.477, 0.731], [0.87, 10.592, 0.005], [4.843, 1.901, 7.177], [11.927, 6.343, 5.528], [0.62, 9.742, 9.691], [1.258, 5.878, 7.215], [0.044, 8.587, 4.201], [4.473, 8.189, 0.181], [8.168, 3.631, 11.168], [10.45, 0.748, 0.025], [2.908, 4.9, 11.25], [11.606, 5.141, 10.116], [3.787, 11.896, 6.533]], "Zr": [[3.083, 1.261, 1.722], [10.584, 5.34, 1.133], [7.974, 1.005, 7.527], [2.225, 3.963, 6.019], [10.688, 9.878, 8.399], [1.216, 3.586, 0.55], [8.735, 10.949, 5.994], [6.286, 9.963, 1.535], [6.469, 3.787, 6.51], [7.508, 8.254, 4.317], [11.508, 8.491, 11.24], [2.341, 11.953, 10.658], [11.657, 11.657, 10.899], [8.694, 0.977, 3.993], [3.467, 11.044, 0.646], [3.865, 7.18, 7.08], [10.666, 3.845, 4.049], [10.335, 7.012, 3.605], [8.479, 12.149, 1.27], [1.893, 6.863, 4.732], [10.891, 3.153, 11.564], [7.481, 10.806, 8.995], [6.318, 2.68, 9.543], [0.772, 11.665, 7.886], [2.907, 8.622, 2.348], [5.63, 9.888, 6.268], [6.029, 12.173, 11.72], [8.746, 0.987, 10.689], [8.936, 10.504, 11.657], [11.895, 10.901, 5.38], [1.355, 7.014, 9.4], [2.422, 9.846, 5.427], [3.747, 2.387, 11.361], [0.985, 11.156, 2.675], [6.751, 8.175, 11.362], [0.756, 2.258, 3.559], [6.044, 0.251, 5.481], [1.787, 0.237, 5.315], [5.943, 6.954, 1.866], [9.941, 10.103, 3.172], [8.94, 8.1, 1.024], [0.536, 0.787, 0.275], [5.325, 3.711, 1.904], [2.661, 1.49, 8.324], [3.226, 5.877, 1.008], [7.838, 5.088, 3.414], [4.995, 12.344, 8.769], [0.533, 8.493, 7.04], [10.99, 1.187, 6.281], [3.25, 9.702, 8.613], [8.524, 2.707, 1.156], [1.251, 3.916, 9.592], [4.077, 4.395, 8.566], [0.426, 5.499, 2.771], [12.289, 8.368, 1.636], [11.859, 4.283, 7.054], [0.565, 6.112, 12.094], [5.929, 4.98, 11.795], [12.06, 1.563, 9.364], [9.379, 3.596, 8.734], [10.836, 6.76, 8.38], [4.104, 2.133, 4.501]]}}, "run_times": ["tight r²SCAN relaxation in our DFT code, 6 runs (100 atoms): 101 to 324 s each on 16 vCPUs (AMD EPYC, Intel Xeon).", "r²SCAN relaxations in our DFT code at a strain of each sign, 24 runs (100 atoms): 117 to 709 s each on 16 vCPUs (AMD EPYC, Intel Xeon)."]}